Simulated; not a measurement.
{"step": "Ta(CH3)3Cl2* → Ta(CH3)2Cl2* + CH3*", "covered_by": "C2H5*, 7 in the cell, or 5.0 a nm²", "face": "Al₃Ta(110)", "about": "Part of a network of reactions for the thermal atomic layer deposition of Al3Ta on itself. The slab was cut from the crystal at rev-vdW-DF2's lattice (a = 3.846, c = 8.550 Å), and is 8.1 Å thick, with its lowest 57% of atoms held and Al outermost. In rev-vdW-DF2 it had the lowest surface energy of 23 endings of 9 low-index faces that aren't polar, each in its smallest cell, at chemical potentials midway between those of the film's equilibria with its two neighbouring solids. In rev-vdW-DF2's tests of this slab with Cl, CO and an adatom, a finer k-mesh than the energies' moved an energy of adsorption by up to 0.01 eV (0.7%), a wider cell (where the site was the same) by 0.01 eV (0.6%), and more held layers by 0.04 eV (2.3%), where the percentages are of those energies' mean size.", "method": "Plane-wave PAW DFT in our DFT code. rev-vdW-DF2 made the structures and vibrations, from starts that learned potentials proposed, and r²SCAN+rVV10, optB88-vdW and RPBE are single points on those structures. optB88-vdW is close kin to rev-vdW-DF2, so their agreement shows little. RPBE has no dispersion, so it binds large fragments too weakly, to the slab and to each other. A star marks what is adsorbed. Energies are electronic, with no zero-point energy unless they say so. PET-MAD ran with D3 dispersion. The slab is Al66Ta18, with its lowest 48 atoms held, in a cell of 1.40 nm² by 30 Å, with a dipole correction. Its k-mesh is 2×2 shifted for structures and 3×3 for energies, which are extrapolated from a Gaussian smearing of 0.2 eV. Each energy had a search for lower electronic states. rev-vdW-DF2's also tested for a magnet, and the other methods have spin only where it found one. In a bond or a structure the slab's atoms are marked (s) and the layer's (l), and z is from the slab's highest atom under the layer alone. Atoms count as bonded within 1.22 times the sum of their covalent radii plus 0.1 Å, and hollows of different stacking aren't told apart. Wavenumbers are with the slab held still, so by the reduced mass the stretch of a bond to one of its atoms is too low, by up to about half where that atom is much the lighter. The layer is held still too, so the stretch of a heavy atom's bond to one of its light atoms can be several times too low. The layer's copies are spectators, and whatever the equation names is added to them. Every structure has that same count, which stay whole on the slab but are arranged anew, and its energy is taken against the layer alone, as its own search arranged it, which needn't be the lowest way. What is added can squeeze the spectators into the rest of a small cell, which can cost more than on a wide face at this coverage. Only a metal atom that is added, bare or in a complex, may bond to spectators, and not if one of its ligands is their like. Any other bond to one counts as another species, and so as another step. Whether such a layer would form, or last at a process's temperature, isn't tested here. Each reactant and product is at its lowest found, in a cell of its own with the whole layer. But Ta(CH3)3Cl2* was sought by landing the free molecule, so a lower form may lie behind a barrier. A path may pass through such a form, and the values still count from the given one.", "the_layer_alone_in_rev-vdW-DF2": {"copies_by_their_bonds": {"C to 1 Al": 7}}, "search": "The learned potential PET-MAD began 36 scans and 80 guesses with the bonds half made, tried tops in 304 further arrangements of the spectators, and refined the lowest. DFT tried 2 of its lowest paths, and a lower one may exist. Moves between sites, of the spectators too, are taken to be faster than the step.", "known_errors": ["Against 15 barriers of small molecules on Ru, Rh, Ir and NiAl, derived from measurements (three are those of functionals that match molecular beams, one of them RPBE), the mean absolute error was 0.41 eV (46% of the mean size) in rev-vdW-DF2, 0.50 (55%) in r²SCAN+rVV10, 0.35 (39%) in optB88-vdW and 0.16 (18%) in RPBE. On average rev-vdW-DF2 put the 7 from the gas 0.56 eV (77%) too low, the 5 splittings on the surface 0.29 eV (31%) too low and the 3 recombinations 0.28 eV (22%) too high. In rev-vdW-DF2, 29 differences between them of over 0.2 eV (0.87 on average) were 58% off, and 86% had the right sign. So rev-vdW-DF2 missed our pass mark (0.2 eV and 25%, with differences under 50% off and 85% right in sign). RPBE met it. Trends between faces are barely tested. No measured case had a halogen, a precursor or a large ligand, or was on Mo or a silicide.", "In all 26 whole reactions that were checked against tabulated enthalpies (of metal halides, carbonyls and RuO₄), all four methods put the way from the gaseous precursor to the film too far uphill, by a mean 1.6 to 1.9 eV a molecule (47% to 57% of the mean size). Their spread doesn't show this error, and how it's shared among the steps is unknown.", "That check is of clean faces. Among spectators only two values were checked, water's binding among O on Ru and CO's barrier to burning among O on Rh (with 0.44 of a layer, against the measured 0.5), and the mean absolute error was 0.18 eV (20% of the mean size) in rev-vdW-DF2, 0.33 (37%) in r²SCAN+rVV10, 0.18 (21%) in optB88-vdW and 0.27 (30%) in RPBE. These are too few for a pass.", "A lower arrangement may exist. A fragment that is no step's reactant has seldom had such a start.", "It found one for 1 of the 2 that had none.", "In 14 random cases with no spin in the narrower cells, VASP's r²SCAN+rVV10 gave the saddles' heights over their two ends within 0.008 eV of this program's on average (1.0% of their mean size), and 0.04 eV at worst."], "outcome": "The top is a saddle that was converged on DFT's forces, with a negative curvature along its mode. DFT relaxations from its two sides gave the structures before and after it. Those could stop at 0.05 eV/Å, so either may be a shelf and no true minimum.", "top_above_the_reactants_eV": {"covered": {"r²SCAN+rVV10": 1.51, "optB88-vdW": 1.53, "RPBE": 2.27}, "clean": {"rev-vdW-DF2": 0.34, "r²SCAN+rVV10": 0.39, "optB88-vdW": 0.38, "RPBE": 0.87}}, "top_above_the_free_molecule_eV": {"covered": {"r²SCAN+rVV10": 1.04, "optB88-vdW": 0.92, "RPBE": 2.53, "signs": "agree"}, "clean": {"rev-vdW-DF2": -0.23, "r²SCAN+rVV10": -0.17, "optB88-vdW": -0.28, "RPBE": 1.06}}, "rates": {"about": "By transition-state theory, at kT/h over the highest in free energy of the top and the two sides, with no tunnelling, diffusion or count of equivalent paths. Where two fragments meet, a constant is per site, and is to be multiplied by both coverages. The adsorbate's atoms vibrate harmonically on a rigid slab, with imaginary modes and those under 50 cm⁻¹ raised to that, which understates the entropy of what is loosely bound. They leave out the layer's own vibrations and the entropy of its arrangements. The products apart have no energy here, so no rise to them is counted.", "°C": [200, 300, 400], "forward": {"rev-vdW-DF2_zero_point_change_to_the_top_eV": -0.02, "rev-vdW-DF2_prefactor_over_the_top_at_300_°C_per_s": "5.4e+11", "log10_rate_constant_per_s": {"rev-vdW-DF2": [-4.5, -1.6, 0.4], "r²SCAN+rVV10": [-4.1, -1.4, 0.6], "optB88-vdW": [-4.3, -1.5, 0.5], "RPBE": [-12.2, -8.0, -5.1], "range": [8.1, 6.6, 5.7], "range_without_RPBE": [0.4, 0.2, 0.2]}}, "from_the_gas": {"about": "Of an ideal gas that is trapped at every collision, and then either leaves or takes this step, on 15 sites a nm². It assumes a free way to where the path begins, which may be a ready hole in the layer, so the real chance may be orders of magnitude lower.", "collisions_per_site_and_s_at_10_Pa": [4700.0, 4300.0, 3900.0], "log10_chance_per_collision_if_the_way_in_is_free": {"rev-vdW-DF2": [-17.7, -15.5, -13.9], "r²SCAN+rVV10": [-16.9, -14.8, -13.3], "optB88-vdW": [-15.7, -13.8, -12.4], "RPBE": [-32.7, -27.9, -24.4], "range": [17.0, 14.1, 12.0], "range_without_RPBE": [2.0, 1.7, 1.5]}}}, "in_rev-vdW-DF2": {"apart": {"Ta(CH3)3Cl2*": "it lies clear of the slab"}, "along_the_path": {"before": {"eV_against_the_top_on_the_structures_mesh": -0.95, "parting_Ta1–C2_Å": 2.17, "bonded": "it lies clear of the slab"}, "top": {"eV_against_the_top_on_the_structures_mesh": 0.0, "parting_Ta1–C2_Å": 3.31, "bonded": "C to 1 Al"}, "after": {"eV_against_the_top_on_the_structures_mesh": -0.08, "parting_Ta1–C2_Å": 4.22, "bonded": "C to 1 Al"}}, "at_the_top": {"bonds_to_the_slab_Å": {"C2–Al(s)": [2.07]}, "own_bonds_Å": {"Ta1–C6": 2.11, "Ta1–C10": 2.12, "Ta1–Cl14": 2.28, "Ta1–Cl15": 2.27}, "bader_charge_e": -0.38, "bader_charges_e": {"Ta1": 2.11, "C2": -0.66, "C6": -0.48, "C10": -0.5, "Cl14": -0.53, "Cl15": -0.51}, "work_function_eV": {"the_layer_alone": 4.51, "with_it": 4.07}, "moment_of_the_cell_μB": 0.58, "wavenumbers_cm-1": "13i 24 27 38 53 61 82 110 119 133 152 160 166 188 241 342 375 376 392 435 518 531 545 559 580 640 682 1014 1149 1158 1335 1350 1357 1358 1379 1406 2894 2898 2932 2969 2971 2989 2999 3056 3099", "to_the_nearest_spectators_Å": ["H4–H(l) 1.85", "H13–H(l) 2.01", "H3–H(l) 2.03"], "structure_Å": "Ta1 0.00 0.00 5.31; C2 0.16 -0.21 2.01; H3 0.98 -0.88 2.29; H4 -0.80 -0.67 2.28; H5 0.26 0.79 2.46; C6 2.08 0.32 5.11; H7 2.29 1.22 4.51; H8 2.60 0.40 6.08; H9 2.51 -0.53 4.54; C10 -0.43 -2.04 4.94; H11 -1.51 -2.27 5.02; H12 0.11 -2.63 5.70; H13 -0.08 -2.36 3.95; Cl14 -1.28 1.79 4.71; Cl15 -0.25 -0.05 7.56; Al(s) 0.20 0.01 -0.05; H(l) -2.38 -1.41 2.90; H(l) -0.17 -3.69 2.44; H(l) 3.01 -0.90 2.28"}}, "notes": ["Ta(CH3)3Cl2* is bound differently on the clean face (Cl to 1 Al), so the two faces' values are of unlike states.", "On the clean face, the reactants are still whole on both sides of the saddle, so it only changes how they're bound. ", "In RPBE the reactant lies above the free molecule at this structure, so barriers and rates from that state mean little there."], "run_times": ["a search for a fragment's layers with the learned potential PET-MAD (210 atoms): 9,324 s on 16 vCPUs (AMD EPYC).", "anneals by molecular dynamics, and relaxations with a learned potential, and not DFT (133 atoms): 137 s on one shared H100.", "relaxations with a learned potential, and not DFT (133 atoms): 3 s on one shared H100.", "rev-vdW-DF2 relaxation of a slab in our DFT code, 5 runs (133 atoms): 172 to 843 s each on 16 vCPUs (AMD EPYC, Intel Xeon).", "rev-vdW-DF2 single point on a slab in our DFT code, with a search for lower electronic states, 3 runs (133 atoms): 73 to 488 s each on 16 vCPUs (AMD EPYC, Intel Xeon).", "a search for a fragment's poses with the learned potential PET-MAD (99 atoms): 643 s on 16 vCPUs (AMD EPYC).", "a search for a step's saddles with the learned potential PET-MAD, 2 runs (99 to 148 atoms): 2,497 to 10,050 s each on 16 vCPUs (AMD EPYC, Intel Xeon).", "a search for a fragment's poses among spectators with the learned potential PET-MAD (148 atoms): 1,528 s on 16 vCPUs (Intel Xeon).", "rev-vdW-DF2 search for a saddle and its ends in our DFT code, with the learned potential PET-MAD choosing the steps (148 atoms): 6,832 s on 16 vCPUs (Intel Xeon).", "r²SCAN+rVV10 single point on a slab in our DFT code, with a search for lower electronic states (133 atoms): 376 s on 16 vCPUs (Intel Xeon).", "optB88-vdW single point on a slab in our DFT code, with a search for lower electronic states (133 atoms): 72 s on 16 vCPUs (AMD EPYC).", "RPBE single point on a slab in our DFT code, with a search for lower electronic states (133 atoms): 68 s on 16 vCPUs (Intel Xeon).", "rev-vdW-DF2 single point on a slab in our DFT code, with a search for lower electronic states (148 atoms): 182 s on 32 vCPUs (AMD EPYC).", "r²SCAN+rVV10 single point on a slab in our DFT code, with a search for lower electronic states (148 atoms): 570 s on 32 vCPUs (Intel Xeon).", "optB88-vdW single point on a slab in our DFT code, with a search for lower electronic states (148 atoms): 218 s on 32 vCPUs (AMD EPYC).", "RPBE single point on a slab in our DFT code, with a search for lower electronic states (148 atoms): 214 s on 32 vCPUs (Intel Xeon).", "rev-vdW-DF2 force constants of an adsorbate by finite differences in our DFT code, 3 runs (148 atoms): 858 to 3,322 s each on 16 vCPUs (AMD EPYC, Intel Xeon)."]}